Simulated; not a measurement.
{"formula": "Ba2Ag2F7", "space_group": "C2/m", "property": "refractive index and optical absorption", "method": {"name": "r²SCAN by independent particles, moved to HSE06's gap, without excitons, local fields, phonons or spin–orbit coupling", "program": "dft", "known_error": "We have no test on magnets, and in our tests on 54 other crystals with direct gaps over 1.2 eV, it missed the refractive index measured below the gap by 3% on average."}, "notes": ["In a magnet one shift for all transitions is crude, and those within an ion's own shell, which colour many such crystals, are missing.", "The onsets share the error of HSE06's gap. We have no test on such magnets, and in our tests on 44 magnetic insulators of 3d metals HSE06 missed the measured gap by 0.7 eV on average.", "Coordinates of k are in the reciprocal axes of the conventional cell.", "The remaining notes are on the crystal's structure and ground state.", "r²SCAN can choose the wrong magnetic order, or give one to a crystal that really has none."], "caution": "The crystal's structure or ground state is in some doubt; see the notes after the results.", "structure": {"cell": {"a": 8.123, "b": 8.513, "c": 5.497, "beta": 97.59}, "sites": [["Ag", "4g", 0, 0.2642, 0], ["Ba", "4i", 0.2408, 0, 0.4201], ["F", "2a", 0, 0, 0], ["F", "4i", 0.4817, 0, 0.7593], ["F", "8j", 0.1722, 0.2224, 0.7292]], "relaxed_in": "r²SCAN", "starting_structure": "a calculated one from the Alexandria database"}, "values": {"refractive_index_at_long_wavelengths": 2.25, "electronic_permittivity": 5.67, "refractive_index_at_589_nm": 1.48, "refractive_index_at_589_nm_by_polarisation": {"along b": 1.18, "at 3° from c": 1.6, "nearly perpendicular to the bc plane": 1.65}, "birefringence_at_long_wavelengths": 1.7, "birefringence_at_589_nm": 0.467, "abbe_number": null, "onset_of_direct_absorption_at_1_per_μm_eV": 0.85, "onset_above_band_gap_eV": 0.01, "onset_of_direct_absorption_at_10_per_μm_eV": 0.92, "direct_absorption_at_589_nm_per_μm": 9.8, "efficiency_of_an_ideal_solar_cell_0.5_μm_thick_by_direct_absorption_percent": 16.8}, "ground_state": {"method": "r²SCAN", "program": "dft", "energy_above_hull_meV_per_atom": 106, "magnetic_order": "ferromagnetic", "kind_of_order_is_decided_in_this_method": false}, "notes_on_the_results": {"notes": ["Every transition is moved up by 0.36 eV, which makes the least direct gap 0.85 eV, as in HSE06. That is also its band gap, to within 0.02 eV.", "The transition across r²SCAN's least direct gap, at the zone-boundary point k = (0, 0, 0.5), is weak: its Kane energy 2|p|²/m is 0.17 eV, as a mean over polarisations. No transition at that point up to 3.0 eV higher has a mean Kane energy of 1 eV. But absorption is strong just above that gap, so the transition across the least direct gap doesn't describe the edge.", "Some polarisation reaches 1 per μm at 0.85 eV, but from 1.18 to 1.45 eV none does, and only at 2.04 eV do they all. The first polarisation lies along b and the last at 40° from a, 90° apart. In between, the strongest absorption falls back to 0.00 per μm, at 1.26 eV.", "Up to 8 eV, the mean ε₂, smoothed by 0.1 eV, has peaks of 15 at 1.0 eV, 0.69 at 2.0 eV and 1.3 at 4.1 eV.", "Light of 589 nm lies above the direct gap, so the index there is the real part of a complex one, which we haven't tested and which can change fast with the wavelength. The mean index doesn't rise from 656 nm to 486, where it is 1.47 and 1.35, so it has no Abbe number.", "The mean indices, the absorption, its onsets and the efficiency are from n and k averaged over the three principal polarisations, whose permittivities are the eigenvalues of the complex tensor. The electronic permittivity is the mean of those eigenvalues in the static limit, and so needn't be the mean index squared. At 589 nm the three polarisations have indices of 1.18, 1.60 and 1.65, and coefficients 4πk/λ of 25, 1.8 and 2.5 per μm. The onsets that are given for single polarisations are for linear ones, which needn't be these. Where the polarisations differ much, a real film or powder can be far from their mean, depending on its grains' size and orientation. Strong transitions at lower photon energies push at least one polarisation's ε₁ near or below zero there. Local fields and those transitions' lifetimes would move and weaken that resonance, so the values at this wavelength are only rough.", "Sunlight (AM1.5G) offers 52.4 mA/cm² above the band gap of 0.84 eV, of which a film 500 nm thick on a mirror, with no reflection at its front, absorbs 33.5. With only the radiative loss of a perfect absorber with that gap, a film's efficiency would be 16.8%.", "At photon energies where a polarisation has a negative ε₁ and an ε₂ under 0.05, it reflects light and hardly absorbs it, so its k counts as zero in the absorption, the onsets and the efficiency. That holds for a uniform film, and for these smeared lines, which have no far tails. Lines with tails could absorb much of that light, and so could a film of very fine grains, unless all three ε₁ are negative. Counting that k would raise the efficiency from 16.8 to 24.4%. Part of the solar current comes from photon energies at which a polarisation has a negative ε₁, and a flat face would reflect over 90% of its light. Leaving those k out would lower the efficiency from 16.8 to 15.0%.", "The remaining notes are on the crystal's structure and ground state.", "The magnetic order is undecided, since the lowest states are too close to rank with confidence.", "The gap depends on the order: in r²SCAN and on the same k-points, another state, with opposed spins and no net moment, has a gap that is 0.05 eV wider.", "Without a U, the gap in r²SCAN of a compound with moments on an open d shell can be several times too narrow."]}, "run_times": {"this_property": ["HSE06 single point with band energies, 2 runs (11 atoms, 48 k-points, bands at 6 k-points, spin-polarised): 34 to 36 s each on 16 vCPUs (AMD EPYC).", "PBEsol+U single point, 2 runs (11 atoms, 18 k-points, spin-polarised): 7 to 8 s each on 4 vCPUs (AMD EPYC).", "PBEsol+U search for the lowest filling of the orbitals (11 atoms, 18 k-points, spin-polarised, light settings): 49 s on 4 vCPUs (AMD EPYC).", "r²SCAN single point with independent-particle optics (11 atoms, 256 k-points, 103 bands, k·p interpolation between the k-points, spin-polarised): 41 s on 16 vCPUs (AMD EPYC).", "r²SCAN single point with independent-particle optics (11 atoms, 256 k-points, 1 k-point for the optics, 24 empty bands, spin-polarised): 29 s on 16 vCPUs (AMD EPYC).", "Together these used 42 vCPU-minutes."]}}